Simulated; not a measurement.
{"formula": "Zr2Ni3Si4", "space_group": "Cmce", "property": "plasma frequency and Fermi velocity", "method": {"name": "r²SCAN", "program": "The DFT code and BoltzTraP2 26.3.1", "known_error": "In our tests on 28 metals, its plasma frequencies missed the measured ones by 13% in the median and were mostly too high, most of all in the magnets Fe and FeSn, at 1.7 and 2.6 times the measured."}, "notes": ["BoltzTraP2 interpolated the bands from 396 irreducible k-points. The sums over the Fermi surface are at 300 K, without spin–orbit coupling. The plasma frequency is Drude's, unscreened. All electrons are taken to have one mean free path λ, which isn't calculated. Correlations that make electrons heavier are left out."], "structure": {"cell": {"a": 5.179, "b": 13.696, "c": 6.864}, "sites": [["Zr", "8f", 0, 0.1044, 0.4019], ["Ni", "4a", 0, 0, 0], ["Ni", "8e", 0.25, 0.2721, 0.25], ["Si", "8e", 0.25, 0.4381, 0.25], ["Si", "8f", 0, 0.1823, 0.0216]], "relaxed_in": "r²SCAN", "starting_structure": "a calculated one from the Materials Project"}, "values": {"plasma_frequency_eV": 3.08, "rms_fermi_velocity_1e5_m_per_s": 3.76, "resistivity_times_mean_free_path_1e-16_ohm_m2": 20.8, "lowest_plasma_frequency_eV": 2.35, "highest_plasma_frequency_eV": 3.54, "resistivity_times_mean_free_path_along_best_axis_1e-16_ohm_m2": 15.2, "resistivity_times_mean_free_path_along_worst_axis_1e-16_ohm_m2": 37.2}, "ground_state": {"method": "r²SCAN", "program": "dft", "energy_above_hull_meV_per_atom": 9, "magnetic_order": "none"}, "notes_on_the_results": {"notes": ["The plasma frequency is 3.54 eV along a, 3.22 along c and 2.35 along b, with a root mean square of 3.08.", "The resistivity times λ is 15.2 × 10⁻¹⁶ Ω m² along a, 19.4 along c and 37.2 along b, with a harmonic mean of 20.8."]}, "run_times": {"this_property": ["r²SCAN single point with band energies, 5 runs (18 atoms, 192 k-points): from 12 s (bands at 70 k-points) to 25 s (bands at 320 k-points) on 16 vCPUs (AMD EPYC), summing to 1.7 min.", "BoltzTraP2, band interpolation and Boltzmann transport, 3 runs (18 atoms, 7 bands): from 3 s (70 irreducible k-points) to 5 s (396 irreducible k-points) on 4 vCPUs (AMD EPYC), summing to 12 s.", "Together these used 28 vCPU-minutes."]}}